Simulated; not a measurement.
{"formula": "PdGe4", "space_group": "Ccce", "property": "orbital make-up of the electronic states", "method": {"name": "r²SCAN, with Löwdin's projections of the states", "program": "our DFT code", "known_error": "In our tests on 61 crystals, our DFT code and VASP agreed within 0.05 eV on a centre and 1 point on a share nine times in ten, but another choice of orbitals often changes a share by 10 to 60% of itself, and typically moves a centre by 0.1 eV, or by 0.3 for an early metal's d and 0.7 for a metal's p."}, "notes": ["Our DFT code projects the states on free atoms' orbitals, made orthogonal by Löwdin's method, and our own script averages over energy, so counts and shares are approximate.", "A shell's centre is the mean energy of the middle 80% of its filled states, over all its element's atoms, and its marks are the means around their 10% and 90% points. Its count includes its share of the bonds, so a formally empty shell has one too.", "Energies are from the Fermi level, and states are counted down to −12 eV, or −17 for Ge 4s and Ge 4p. A shell may have gaps between its marks, so its centre is a mean and needn't be a level. Weight in a distant band can pull a mark far out, and the centre too.", "Densities of states are of both spins, and are converged to about 5%, except beside narrow peaks and in dips. Those at the Fermi level are averaged over about 0.1 eV, so beside a steep edge they take in its tail.", "The rest of the states lies in shells that aren't named, such as most elements' outer s, or in no orbital, as between the atoms. Most metals' empty p shells aren't projected on, so their neighbours' counts and shares take in part of that weight."], "values": {"filled_shells": {"Pd 4d": {"electrons_per_atom": 9.1, "centre_eV": -4.2, "lower_mark_eV": -6.3, "upper_mark_eV": -2.5}, "Ge 4s": {"electrons_per_atom": 1.5, "centre_eV": -8.04, "lower_mark_eV": -11.5, "upper_mark_eV": -2.3}, "Ge 4p": {"electrons_per_atom": 2.5, "centre_eV": -3.72, "lower_mark_eV": -9.4, "upper_mark_eV": -0.7}}, "states_at_the_fermi_level_per_eV_per_atom": 0.28, "mean_states_per_eV_per_atom_in_ranges_from_the_fermi_level": {"−1.5 to 0 eV": 0.39, "−0.3 to 0 eV": 0.37, "0 to 0.3 eV": 0.29, "0 to 1.5 eV": 0.34}, "shares_at_the_fermi_level_percent": {"Ge 4p": 70, "Ge 4s": 14, "Pd 4d": 12, "the rest": 4}, "states_at_the_fermi_level_per_eV_per_atom_of_its_element": {"Pd 4d": 0.16, "Ge 4s": 0.051, "Ge 4p": 0.25}}, "structure": {"origin_choice": 2, "cell": {"a": 5.908, "b": 10.507, "c": 5.756}, "sites": [["Pd", "4a", 0, 0.25, 0.25], ["Ge", "16i", 0.1678, 0.1155, 0.5937]], "relaxed_in": "r²SCAN", "starting_structure": "a calculated one from the Alexandria database"}, "ground_state": {"method": "r²SCAN", "program": "our DFT code", "energy_above_hull_meV_per_atom": 242, "magnetic_order": "none"}, "notes_on_the_results": {"notes": ["Within 1.5 eV of the Fermi level the density of states, per eV and atom and averaged over about 0.1 eV, is highest (0.47) at −0.25 eV. Within 1.5 eV of the Fermi level it is lowest (0.27) at +0.05 eV."]}, "run_times": {"this_property": ["Our DFT code, r²SCAN single point with density of states (10 atoms, 294 k-points, 2,028-point k-mesh for the density of states): 20 s on 16 vCPUs (AMD EPYC)."]}}